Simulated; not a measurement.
{"series": "Single impacts of Ar on bare W(110), after adding 14.2 O per nm², along the normal, aimed at point 1 of an evenly scattered sequence", "what_changes": "the impact's energy", "about": "These values are gathered from the members' own records, and the series may have further members that aren't given here. A pair of members is compared in the methods that have both. The methods disagree on it if two put it in opposite orders, each by more than any stated margin, and it's otherwise too close to tell if one is within that margin. Signs are counted likewise. A percentage is null where the mean size is within the margin. Agreement between methods doesn't show that they're right.", "quantities": [{"quantity": "the share of its energy that the projectile takes away, in %", "methods_and_checks": ["Each value is from one trajectory of a neutral atom into a slab at rest, by Born–Oppenheimer dynamics in VASP in the functional that is named. It hasn't been checked against measurements. The periodic cells are small, which can change what leaves and the damage. Such cells were tested against much larger ones with Ar, on a learned potential. Where either cell lost an atom off its top, both lost as many in about 70%. The counts of broken bonds differed by 28% of their mean. Bonds are judged by distance."], "members": [{"member": "15 eV", "note": "In r²SCAN: The Ar is reflected, and keeps 6.20 eV (41.4% of its energy). Nothing else leaves within 304 fs. No bond is left broken or new.", "r²SCAN": 41.4}, {"member": "25 eV", "note": "In r²SCAN: The Ar is reflected, and keeps 4.76 eV (19.0% of its energy). Nothing else leaves within 657 fs. No bond is left broken or new.", "r²SCAN": 19.0}]}, {"quantity": "the projectile's greatest depth beneath the host's highest atom, in Å", "methods_and_checks": ["Each value is from one trajectory of a neutral atom into a slab at rest, by Born–Oppenheimer dynamics in VASP in the functional that is named. It hasn't been checked against measurements."], "members": [{"member": "15 eV", "r²SCAN": -1.62}, {"member": "25 eV", "r²SCAN": -1.28}]}, {"quantity": "the greatest kinetic energy of any of the slab's atoms, in eV", "methods_and_checks": ["Each value is from one trajectory of a neutral atom into a slab at rest, by Born–Oppenheimer dynamics in VASP in the functional that is named. It hasn't been checked against measurements."], "members": [{"member": "15 eV", "r²SCAN": 1.41}, {"member": "25 eV", "r²SCAN": 3.28}]}, {"quantity": "the potential energy at the step with the greatest force on the projectile, in eV", "methods_and_checks": ["Single points in VASP on structures from one r²SCAN trajectory for each member, counted from the slab at rest and the projectile far away. All the methods share those structures, and what an impact leaves is partly chance, so their agreement doesn't make a jump between members a trend. No such energy has been checked against a measurement."], "members": [{"member": "15 eV", "r²SCAN": 11.65, "r²SCAN+rVV10": 11.4, "PBEsol": 10.81, "RPBE": 12.6}, {"member": "25 eV", "r²SCAN": 20.16, "r²SCAN+rVV10": 19.91, "PBEsol": 19.04, "RPBE": 21.3}], "agreement": {"margin": 0.2, "all methods": {"on_each_member's_sign": {"agree": 2, "disagree": 0}, "on_each_pair's_order": {"agree": 1, "disagree": 0}}, "r²SCAN+rVV10 against r²SCAN": {"on_each_member's_sign": {"agree": 2, "disagree": 0}, "on_each_pair's_order": {"agree": 1, "disagree": 0}, "mean_difference": -0.25, "mean_absolute_difference_as_percent_of_the_mean_size": 1.6, "mean_absolute_difference_in_changes_between_members_as_percent_of_their_mean_size": 0.0}, "PBEsol against r²SCAN": {"on_each_member's_sign": {"agree": 2, "disagree": 0}, "on_each_pair's_order": {"agree": 1, "disagree": 0}, "mean_difference": -0.98, "mean_absolute_difference_as_percent_of_the_mean_size": 6.2, "mean_absolute_difference_in_changes_between_members_as_percent_of_their_mean_size": 3.3}, "RPBE against r²SCAN": {"on_each_member's_sign": {"agree": 2, "disagree": 0}, "on_each_pair's_order": {"agree": 1, "disagree": 0}, "mean_difference": 1.04, "mean_absolute_difference_as_percent_of_the_mean_size": 6.6, "mean_absolute_difference_in_changes_between_members_as_percent_of_their_mean_size": 2.2}}}]}